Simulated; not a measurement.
{"formula": "La2MnAlO6", "space_group": "P4/mmm", "property": "Bader charges", "method": {"name": "r²SCAN+U (U = 1.7 eV on Mn), with Bader's analysis of the density", "program": "our DFT code", "known_error": "In our tests on over 100 crystals, our DFT code's and VASP's mean charges of an element differed by 0.01 e in the median, and by about 0.3 e at most, in perchlorates, where our DFT code's match a calculation with all the electrons."}, "notes": ["Sites are numbered by element in the order of the structure's list, and are given only where an element's atoms differ by 0.05 e or more.", "A Bader charge is not an oxidation state: in a salt it's usually smaller, and in an alloy it also counts how the atoms share the space.", "Our own script averages the atoms' charges, and gives any maximum of the density on a bond between two like atoms of a non-metal or metalloid to those atoms.", "Electrons between the atoms, as in an electride, count as an atom's unless the density has a maximum there.", "The remaining notes are on the crystal's structure and ground state.", "r²SCAN+U can choose the wrong magnetic order, or give one to a crystal that really has none."], "caution": "The crystal's structure or ground state is in some doubt; see the notes after the results.", "structure": {"cell": {"a": 3.844, "c": 7.72}, "sites": [["La", "2g", 0, 0, 0.2537], ["Mn", "1c", 0.5, 0.5, 0], ["Al", "1d", 0.5, 0.5, 0.5], ["O", "2e", 0, 0.5, 0.5], ["O", "2f", 0, 0.5, 0], ["O", "2h", 0.5, 0.5, 0.2598]], "relaxed_in": "r²SCAN+U (U = 1.7 eV on Mn)", "starting_structure": "a calculated one from the Alexandria database"}, "values": {"mean_charges_e": {"La": 2.16, "Mn": 1.81, "Al": 2.59, "O": -1.46}, "charges_of_unlike_sites_e": {"O1": -1.58, "O2": -1.31, "O3": -1.48}, "mean_basin_volumes_Å3": {"La": 17.3, "Mn": 6.9, "Al": 3.1, "O": 11.6}}, "ground_state": {"method": "r²SCAN+U", "program": "our DFT code", "energy_above_hull_meV_per_atom": 46, "magnetic_order": "antiferromagnetic", "kind_of_order_is_decided_in_this_method": false}, "notes_on_the_results": {"notes": ["The remaining notes are on the crystal's structure and ground state.", "The magnetic order is undecided, since the lowest states are too close to rank with confidence.", "The Mn ions lie on a symmetry axis and, by a rough count from the net moment, may have their d level partly filled, and no run started from a Jahn–Teller distortion that alternates from ion to ion. So r²SCAN+U could have missed a gap that needs such a distortion, or an order of the orbitals or charges.", "The crystal comes out as a metal with its U, which suits insulators: a U favours moments, and an order of charges or orbitals that would open a gap can be missed."]}, "run_times": {"this_property": ["Our DFT code, r²SCAN+U single point with Bader charges (20 atoms, 392 k-points, spin-polarised): 28 s on 16 vCPUs (AMD EPYC)."]}}